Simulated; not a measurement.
{"formula": "RbCoPu2S4", "space_group": "Cmcm", "property": "electric field gradients and quadrupole couplings", "method": {"name": "r²SCAN", "program": "dft", "known_error": "In our tests on 74 crystals, none a known magnet or with a U, 83 quadrupole couplings lay typically 10% from the measured ones, but small ones can be far off, and in four salts with nearly degenerate d orbitals Fe's Mössbauer splittings were mostly 1.6 to 3 times too large."}, "notes": ["The gradients are for atoms at rest. Vzz is the tensor's principal value of largest size. A coupling is the size of eQVzz/h, for the isotope's tabulated quadrupole moment Q (Stone, IAEA, INDC(NDS)-0833, 2021). A site's number counts its element's sites in the structure's order.", "Spin–orbit coupling is left out, which can move the gradients at and beside Pu. In our tests it moved some heavy elements' by next to nothing, and Bi's in Bi₂Se₃ by over half.", "The gradients are those of the magnetic state, whose order, uneven filling of the orbitals or slight distortion can give a site a gradient or an asymmetry that the structure's symmetry forbids. Where it makes a site's atoms differ, the largest is given. An NQR line leaves out the hyperfine field of that order, which would split it.", "The remaining notes are on the crystal's structure and ground state.", "A partly filled 5f shell has several states in r²SCAN, and a calculation can end in one that is up to 0.1 eV per atom above the lowest, with another gap and another ranking of the magnetic orders. In our tests, r²SCAN's volumes for metals with moments on plutonium ran from 6% too small to 10% too large.", "The ground state's moments on plutonium are the spins alone, without the orbital moments that spin–orbit coupling brings. The real moments on plutonium, and their order, may be quite different, and in many such metals they vanish.", "DFT can miss strong correlation in the 5f bands of plutonium, so the real states at the Fermi level may be quite different.", "Without a U, r²SCAN can turn an insulating sulfide or selenide with moments into a metal, as r²SCAN did GaV₄S₈ in our tests, though most such metals had no gap in HSE06 either.", "r²SCAN can give a metal moments that are too large, or that the real one lacks, and can choose the wrong order.", "r²SCAN puts the magnetic metals Cr, Fe and Co too low in energy beside many of their compounds, so this crystal's energy above the hull may be too high."], "caution": "Some of these results are doubtful; see the notes after them.", "structure": {"cell": {"a": 4.041, "b": 14.138, "c": 13.696}, "sites": [["Rb", "4c", 0, 0.1087, 0.25], ["Co", "4c", 0, 0.8435, 0.25], ["Pu", "8f", 0, 0.3664, 0.0566], ["S", "4a", 0, 0, 0], ["S", "4c", 0, 0.4243, 0.25], ["S", "8f", 0, 0.2558, 0.6137]], "relaxed_in": "r²SCAN", "starting_structure": "a calculated one from the Alexandria database"}, "values": {"sites": {"Rb": {"Vzz_1e21_V_per_m2": -1.88, "asymmetry": 0.37, "isotope": "87Rb", "quadrupole_coupling_size_MHz": 6.08, "highest_NQR_line_MHz": 3.11}, "Co": {"Vzz_1e21_V_per_m2": -1.35, "asymmetry": 0.58, "Vzz_axis": "along b", "isotope": "59Co", "quadrupole_coupling_size_MHz": 13.7, "highest_NQR_line_MHz": 2.84}, "Pu": {"Vzz_1e21_V_per_m2": null}, "S1": {"Vzz_1e21_V_per_m2": -1.03, "asymmetry": 0.38, "isotope": "33S", "quadrupole_coupling_size_MHz": 1.74, "highest_NQR_line_MHz": 0.889}, "S2": {"Vzz_1e21_V_per_m2": 5.34, "asymmetry": 0.38, "isotope": "33S", "quadrupole_coupling_size_MHz": 8.97, "highest_NQR_line_MHz": 4.59}, "S3": {"Vzz_1e21_V_per_m2": 3.07, "asymmetry": 0.08, "isotope": "33S", "quadrupole_coupling_size_MHz": 5.16, "highest_NQR_line_MHz": 2.58}}}, "ground_state": {"method": "r²SCAN", "program": "dft", "energy_above_hull_meV_per_atom": 13, "magnetic_order": "antiferromagnetic"}, "notes_on_the_results": {"notes": ["In 10²¹ V/m², Vzz comes out as +11.9 (asymmetry 0.65) at Pu. That isn't given as a value, since the f shell may be partly filled, and this calculation can't be relied on for which of its orbitals are filled.", "At Co, a coarser mesh of k-points changes the gradient by 13%.", "By Löwdin's projections, Co's d orbitals hold 7.71 electrons, and dxy + dx²−y² − (dxz + dyz)/2 − dz² is −0.11, with z along the axis of Vzz. These counts move charge from anions to cations, so they compare only between sites with like neighbours, and to about 0.03 electron. A positive imbalance makes Vzz more positive, but uneven p orbitals, which aren't counted, often outweigh it.", "At Rb, S1, S2 and S3, a coarser mesh of k-points may change the gradient by up to a quarter, or by 0.04 × 10²¹ V/m² where it is small."]}, "run_times": {"this_property": ["r²SCAN single point with electric field gradients, 2 runs (32 atoms, spin-polarised): 52 s (90 k-points) and 2.7 min (132 k-points) on 16 vCPUs.", "r²SCAN single point (32 atoms, 120 k-points, spin-polarised): 82 s on 16 vCPUs (AMD EPYC).", "Together these used 79 vCPU-minutes."]}}